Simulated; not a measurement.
{"material": "amorphous SiO₂/largely crystalline HfO₂ with an oxide layer of 50% Pr and 50% Zr", "family": "dipole layers between amorphous silica and largely crystalline hafnia", "design": {"dopant": "Zr", "codopant": "Pr", "share": 50}, "added_cations_1e14_per_cm2": {"Pr": 3.63, "Zr": 3.63}, "method": "Learned potentials made this structure. NEP89 quenched the two films, and PET-MAD relaxed them, and then, with every mass set to 25 u, melted the middle of the stack at 5000 K, held it at 3200 K for 4.5 ps, cooled it to 1400 K in 9 ps and then to 100 K, and relaxed it. r²SCAN in our DFT code at 500 eV (PAW, Γ point, dipole correction) then relaxed it for up to 12 steps, towards 0.12 eV/Å. Atoms tagged 0 stayed where the potentials put them, and those tagged 2 moved as one body. The undoped stacks' and crystalline oxides' values were calculated beforehand in our DFT code, with the same PAW files. A threshold shift is the vacuum step of a blank, which is the same stack with a layer of HfO₂, less this stack's. The learned potential is poor for open 4f shells, so it melted La in place of Pr, and only the DFT relaxation tells the two apart. There Pr is trivalent, with its 4f electrons held in the core, so their levels are left out of the gap.", "check_against_measurements": "This method missed its check: for six elements, differences between mean shifts were 0.32 V off, where 0.25 was allowed and predicting no change gives 0.44. That supports a large change's direction, and not its size. The other quantities are unchecked. No measured shift was compared for Pr. No measured shift was compared for Zr.", "limits": "There is no silicon channel, gate metal or fixed charge, and the layer was put at the interface by hand. The potentials have no explicit long-range electrostatics. PET-MAD's energies favour large dipoles more than r²SCAN's do, so it probably exaggerates differences between layers. The slab's free faces can set its gap. The melt's height is fixed by an assumed volume for each oxide, which the added thickness mostly repeats.", "note": "This is one small glass. Its step scatters from glass to glass by 0.6 to 1.2 V, depending on the layer, so only the mean of many is a prediction. A state's shares are as our DFT code divides it among the atoms, and another division would give other shares.", "caution": "Some of these results are doubtful; see the notes after them.", "zero_of_the_shifts": "The blank only adds HfO₂ to HfO₂, which should shift nothing, yet its vacuum step lies 0.26 ± 0.05 V from that of the stack with no layer, for an unknown cause. So the zero of these shifts is unsure by about that much, and those from the blank were mostly more negative than the measured ones.", "threshold_shift_of_all_cells_V": {"mean": -0.477, "standard_error": 0.066, "cells": 127, "mean_from_the_stack_with_no_layer": -0.214}, "r2SCAN": {"vacuum_step_hafnia_less_silica_eV": -0.52, "slab_gap_eV": 3.938, "highest_filled_state_shares": {"O": 0.94, "Si": 0.0, "Hf": 0.05, "Zr": 0.0, "Pr": 0.0}, "lowest_empty_state_shares": {"O": 0.44, "Si": 0.02, "Hf": 0.23, "Zr": 0.07, "Pr": 0.24}, "threshold_shift_V": -1.098, "largest_force_left_eV_per_angstrom": 0.087, "dopants": {"Pr": {"effective_coordination_number": 5.37, "oxygen_bond_angstrom": 2.425, "share_of_its_oxygens_on_Si": 0.32, "share_of_its_oxygens_on_Hf": 0.53}, "Zr": {"effective_coordination_number": 5.29, "oxygen_bond_angstrom": 2.083, "share_of_its_oxygens_on_Si": 0.35, "share_of_its_oxygens_on_Hf": 0.55}}, "Si_O_Si_bridges": 43, "oxygens_on_one_Si": 10, "O_O_bonds": 0}, "structure_from_the_learned_potentials": {"cell_angstrom": [10.5, 10.5, 30.0], "elements": "O O O O O O Si Si O Si Si O Si Si O O O Si O O O O O Si O Si O O O O O O Si O O Si Si Si O Si O O O O Si O O O Si O O Si Si Si O Si O O O Si O Si O O O Si O O O Si O O O Hf O Hf O O Hf O O O O O Hf Hf O O O O O O Hf O Hf O O O O Hf O O O O O O Hf Hf Hf Hf O O Hf O O O Hf Hf O O O Hf O O O Hf Hf Hf O Hf O O O Hf Hf O O Hf O O O O O Hf O O O O Zr Pr O O Pr Pr Zr O O O O Pr O O Zr O Zr O", "tags": "0100101101011100000011111000011001011101100101010000111000100011111111112112211222121222121121121111222111121211222221222121222221211211121121111111111111111111111111", "positions_angstrom": [[6.141, 8.973, 7.701], [10.473, 4.034, 12.683], [9.391, 1.949, 9.46], [10.166, 5.298, 6.654], [0.835, 7.709, 10.278], [6.963, 2.756, 8.813], [8.354, 3.232, 9.597], [10.088, 8.998, 14.139], [1.742, 6.793, 5.882], [4.087, 8.58, 10.83], [8.683, 5.002, 7.261], [8.681, 0.279, 11.496], [9.03, 4.775, 12.197], [7.52, 4.618, 15.02], [5.403, 3.307, 6.855], [3.148, 7.397, 8.059], [1.824, 9.548, 8.384], [3.17, 6.574, 6.655], [3.683, 3.306, 8.833], [4.172, 9.455, 9.45], [5.458, 8.814, 11.621], [0.224, 1.777, 16.377], [9.57, 6.2, 11.594], [3.422, 3.454, 10.409], [4.016, 6.996, 10.447], [0.199, 6.823, 6.405], [8.494, 9.266, 6.977], [4.538, 7.1, 5.926], [6.724, 8.22, 5.405], [3.525, 2.102, 11.295], [4.583, 2.024, 13.742], [7.877, 6.436, 7.039], [0.592, 8.653, 8.971], [1.9, 4.009, 10.698], [10.077, 9.801, 9.454], [9.017, 0.403, 9.924], [0.421, 7.123, 11.717], [5.457, 0.736, 14.226], [7.638, 0.006, 9.215], [6.247, 7.588, 12.377], [4.518, 9.907, 14.282], [3.407, 5.007, 6.906], [8.854, 4.558, 8.834], [1.561, 6.077, 12.299], [5.357, 8.448, 6.344], [5.491, 7.018, 13.666], [4.016, 9.436, 6.686], [2.891, 8.904, 11.864], [8.147, 7.855, 6.195], [7.968, 3.675, 6.575], [6.979, 1.038, 6.868], [7.304, 10.127, 7.688], [3.209, 2.099, 12.895], [5.134, 5.834, 10.32], [6.673, 0.497, 13.195], [4.506, 4.257, 7.822], [0.11, 7.644, 7.807], [5.345, 5.358, 8.735], [7.644, 8.462, 12.595], [3.329, 9.028, 8.134], [9.567, 7.525, 5.427], [6.842, 2.643, 7.203], [8.293, 3.761, 11.151], [0.312, 8.374, 12.778], [7.195, 8.864, 16.994], [7.909, 10.072, 12.732], [4.496, 4.508, 11.033], [3.604, 3.511, 16.85], [6.407, 6.392, 11.19], [1.489, 4.456, 12.194], [9.448, 7.782, 14.906], [2.294, 0.886, 13.354], [10.416, 3.565, 24.593], [1.251, 0.152, 16.711], [10.451, 7.749, 20.708], [10.414, 10.255, 23.067], [5.165, 9.137, 22.78], [6.982, 5.24, 20.958], [5.153, 6.733, 20.414], [5.164, 6.415, 22.581], [5.165, 3.886, 22.771], [6.913, 3.566, 24.59], [1.617, 8.02, 18.755], [8.664, 9.14, 22.775], [5.239, 1.174, 20.419], [6.914, 5.004, 23.061], [10.417, 6.371, 24.533], [10.412, 1.122, 24.544], [6.916, 2.488, 20.497], [1.664, 9.136, 22.776], [10.413, 5.229, 20.961], [2.473, 3.595, 13.228], [1.664, 7.663, 24.164], [1.501, 5.427, 18.78], [3.388, 4.458, 18.717], [8.665, 3.89, 22.778], [8.674, 0.038, 18.89], [3.365, 5.216, 20.738], [8.591, 3.518, 15.598], [7.011, 9.143, 19.124], [5.172, 1.164, 22.583], [8.664, 6.418, 22.578], [3.412, 8.811, 24.595], [6.921, 10.455, 20.877], [3.386, 0.449, 20.869], [8.988, 10.178, 13.947], [7.022, 4.031, 19.19], [1.664, 2.416, 24.169], [8.683, 6.595, 20.509], [5.164, 7.664, 24.167], [4.422, 2.608, 19.239], [10.301, 6.001, 16.805], [10.417, 5.002, 23.061], [3.415, 6.369, 24.536], [1.669, 6.413, 22.578], [10.413, 8.813, 24.592], [3.414, 10.25, 23.066], [10.433, 9.149, 19.21], [6.914, 6.372, 24.536], [6.915, 8.814, 24.593], [8.666, 1.17, 22.584], [1.571, 1.326, 20.431], [1.666, 3.883, 22.774], [6.988, 7.767, 20.664], [3.416, 3.563, 24.592], [3.416, 5.001, 23.062], [8.664, 7.668, 24.163], [5.166, 2.418, 24.166], [3.417, 1.121, 24.536], [8.688, 1.372, 20.447], [1.661, 1.163, 22.586], [3.48, 7.762, 20.782], [5.344, 5.192, 18.973], [6.915, 10.256, 23.068], [10.481, 3.993, 19.423], [10.414, 10.486, 20.906], [8.922, 2.716, 18.788], [8.665, 2.417, 24.17], [3.26, 0.451, 16.752], [10.37, 2.524, 20.832], [6.919, 1.123, 24.544], [1.174, 0.294, 18.736], [6.539, 2.875, 17.563], [1.821, 6.786, 20.461], [7.49, 5.94, 15.992], [1.933, 5.545, 15.305], [8.198, 5.021, 13.54], [5.952, 0.939, 15.759], [4.732, 1.933, 17.269], [4.266, 5.403, 15.118], [8.746, 7.891, 18.816], [0.838, 9.821, 14.771], [8.253, 1.458, 16.79], [4.751, 8.945, 16.759], [1.665, 6.897, 16.929], [6.044, 4.068, 14.854], [2.726, 8.259, 15.591], [5.317, 8.065, 18.811], [8.687, 5.209, 18.999], [0.383, 4.002, 15.435], [5.591, 0.271, 18.578], [10.454, 9.072, 17.103], [8.699, 7.376, 16.695], [3.532, 6.198, 17.344], [2.64, 9.414, 13.764], [1.808, 2.988, 19.264]]}, "structure_after_r2SCAN": {"cell_angstrom": [10.5, 10.5, 30.0], "elements": "O O O O O O Si Si O Si Si O Si Si O O O Si O O O O O Si O Si O O O O O O Si O O Si Si Si O Si O O O O Si O O O Si O O Si Si Si O Si O O O Si O Si O O O Si O O O Si O O O Hf O Hf O O Hf O O O O O Hf Hf O O O O O O Hf O Hf O O O O Hf O O O O O O Hf Hf Hf Hf O O Hf O O O Hf Hf O O O Hf O O O Hf Hf Hf O Hf O O O Hf Hf O O Hf O O O O O Hf O O O O Zr Pr O O Pr Pr Zr O O O O Pr O O Zr O Zr O", "tags": "0100101101011100000011111000011001011101100101010000111000100011111111112112211222121222121121121111222111121211222221222121222221211211121121111111111111111111111111", "positions_angstrom": [[6.141, 8.973, 7.701], [10.538, 4.003, 12.683], [9.391, 1.949, 9.46], [10.166, 5.298, 6.654], [0.899, 7.669, 10.22], [6.963, 2.756, 8.813], [8.36, 3.226, 9.595], [10.218, 8.923, 14.065], [1.742, 6.793, 5.882], [4.142, 8.548, 10.805], [8.683, 5.002, 7.261], [8.804, 0.26, 11.491], [9.1, 4.745, 12.168], [7.645, 4.514, 14.947], [5.403, 3.307, 6.855], [3.148, 7.397, 8.059], [1.824, 9.548, 8.384], [3.17, 6.574, 6.655], [3.683, 3.306, 8.833], [4.172, 9.455, 9.45], [5.537, 8.786, 11.549], [0.419, 1.699, 16.245], [9.645, 6.131, 11.502], [3.467, 3.425, 10.412], [4.062, 6.968, 10.428], [0.199, 6.823, 6.405], [8.494, 9.266, 6.977], [4.538, 7.1, 5.926], [6.724, 8.22, 5.405], [3.6, 2.06, 11.267], [4.696, 1.978, 13.685], [7.877, 6.436, 7.039], [0.592, 8.653, 8.971], [1.943, 3.968, 10.69], [10.077, 9.801, 9.454], [9.03, 0.405, 9.916], [0.48, 7.072, 11.651], [5.613, 0.708, 14.131], [7.638, 0.006, 9.215], [6.329, 7.578, 12.327], [4.723, 9.854, 14.176], [3.407, 5.007, 6.906], [8.854, 4.558, 8.834], [1.621, 6.042, 12.262], [5.357, 8.448, 6.344], [5.576, 7.009, 13.615], [4.016, 9.436, 6.686], [2.951, 8.845, 11.836], [8.147, 7.855, 6.195], [7.968, 3.675, 6.575], [6.979, 1.038, 6.868], [7.304, 10.127, 7.688], [3.302, 2.043, 12.871], [5.176, 5.81, 10.322], [6.814, 0.515, 13.082], [4.506, 4.257, 7.822], [0.11, 7.644, 7.807], [5.345, 5.358, 8.735], [7.722, 8.446, 12.554], [3.329, 9.028, 8.134], [9.567, 7.525, 5.427], [6.842, 2.643, 7.203], [8.33, 3.727, 11.149], [0.311, 8.346, 12.645], [7.42, 8.788, 16.845], [8.035, 10.041, 12.712], [4.545, 4.48, 11.034], [3.843, 3.452, 16.716], [6.47, 6.37, 11.148], [1.556, 4.42, 12.186], [9.597, 7.676, 14.803], [2.422, 0.816, 13.345], [10.679, 3.482, 24.427], [1.463, 0.088, 16.585], [10.691, 7.679, 20.568], [10.677, 10.173, 22.902], [5.428, 9.055, 22.615], [7.245, 5.149, 20.791], [5.408, 6.637, 20.254], [5.427, 6.333, 22.415], [5.428, 3.803, 22.605], [7.175, 3.484, 24.425], [1.84, 7.941, 18.607], [8.927, 9.058, 22.609], [5.489, 1.089, 20.255], [7.177, 4.922, 22.896], [10.68, 6.289, 24.367], [10.675, 1.04, 24.379], [7.165, 2.397, 20.325], [1.926, 9.053, 22.61], [10.684, 5.154, 20.791], [2.525, 3.519, 13.198], [1.926, 7.581, 23.999], [1.736, 5.344, 18.603], [3.631, 4.371, 18.577], [8.928, 3.808, 22.613], [8.904, -0.033, 18.723], [3.611, 5.127, 20.582], [8.75, 3.41, 15.434], [7.248, 9.055, 18.994], [5.435, 1.082, 22.418], [8.927, 6.335, 22.413], [3.674, 8.729, 24.429], [7.174, 10.371, 20.713], [3.639, 0.37, 20.708], [9.101, 10.113, 13.948], [7.283, 3.947, 19.031], [1.927, 2.334, 24.004], [8.933, 6.511, 20.357], [5.427, 7.582, 24.002], [4.652, 2.517, 19.092], [10.488, 5.886, 16.667], [10.68, 4.92, 22.896], [3.678, 6.286, 24.371], [1.932, 6.33, 22.413], [10.676, 8.73, 24.426], [3.677, 10.167, 22.901], [10.674, 9.07, 19.065], [7.177, 6.29, 24.37], [7.178, 8.731, 24.428], [8.928, 1.088, 22.418], [1.824, 1.249, 20.278], [1.929, 3.801, 22.609], [7.241, 7.685, 20.534], [3.679, 3.48, 24.426], [3.678, 4.919, 22.896], [8.926, 7.585, 23.998], [5.429, 2.336, 24.0], [3.68, 1.038, 24.37], [8.94, 1.297, 20.285], [1.923, 1.081, 22.421], [3.728, 7.66, 20.605], [5.595, 5.082, 18.826], [7.178, 10.173, 22.903], [10.729, 3.908, 19.263], [10.666, 10.414, 20.742], [9.171, 2.634, 18.625], [8.928, 2.335, 24.004], [3.475, 0.375, 16.583], [10.621, 2.45, 20.669], [7.182, 1.04, 24.378], [1.427, 0.215, 18.589], [6.776, 2.765, 17.432], [2.059, 6.703, 20.305], [7.624, 5.812, 15.959], [2.142, 5.461, 15.208], [8.265, 5.038, 13.485], [6.176, 0.862, 15.642], [4.962, 1.875, 17.121], [4.474, 5.408, 15.1], [8.98, 7.814, 18.683], [1.008, 9.69, 14.674], [8.468, 1.337, 16.663], [4.975, 8.928, 16.664], [1.868, 6.776, 16.799], [6.178, 3.953, 14.766], [2.975, 8.149, 15.484], [5.589, 7.955, 18.669], [8.938, 5.136, 18.839], [0.528, 3.886, 15.304], [5.809, 0.167, 18.418], [10.662, 9.014, 16.97], [8.87, 7.256, 16.595], [3.772, 6.144, 17.246], [2.842, 9.341, 13.738], [2.061, 2.908, 19.114]]}, "notes_on_the_results": {"known_limit": "Where our DFT code holds a lanthanide's 4f shell in the core, it uses pslibrary's PAW files with an added f projector. That projector was set by agreement with VASP, so a repeat in VASP isn't wholly independent. "}, "run_times": ["melt and quench of 2 cells with the learned potential PET-MAD, 64 runs (166 atoms): 2,256 to 5,454 s each on 4 vCPUs (AMD EPYC, Intel Xeon).", "r²SCAN relaxation in our DFT code, 128 runs (166 atoms): 138 to 1,035 s each on 16 vCPUs (AMD EPYC, Intel Xeon).", "HSE06 single point in our DFT code, 4 runs (166 atoms): 427 to 1,024 s each on 16 vCPUs (AMD EPYC, Intel Xeon)."]}